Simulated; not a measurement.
{"formula": "Zr2Pt2SnGe", "space_group": "Pm", "property": "electric field gradients and quadrupole couplings", "method": {"name": "r²SCAN", "program": "dft", "known_error": "In our tests on 74 crystals, 83 quadrupole couplings of various elements lay typically 10% from the measured ones, and within 25% four times in five, though small ones can be far off."}, "notes": ["The gradients are for atoms at rest. Vzz is the tensor's principal value of largest size. A coupling is the size of eQVzz/h, for the isotope's tabulated quadrupole moment Q (Stone, IAEA, INDC(NDS)-0833, 2021). A site's number counts its element's sites in the structure's order.", "Spin–orbit coupling is left out, which can move the gradients at and beside Pt and Sn. In our tests it moved some heavy elements' by next to nothing, and Bi's in Bi₂Se₃ by over half.", "The remaining notes are on the crystal's structure and ground state.", "In an intermetallic compound, boride, carbide or silicide of a transition metal, the gap in r²SCAN can be too wide as well as too narrow.", "With spin–orbit coupling a gap in r²SCAN is usually too narrow, so it needn't be nearer the real one than the gap without."], "caution": "Some of these results are doubtful; see the notes after them.", "structure": {"cell": {"a": 10.871, "b": 4.439, "c": 10.874, "beta": 109.5}, "sites": [["Zr", "1a", 0, 0, 0], ["Zr", "1a", 0.2441, 0, 0.7518], ["Zr", "1a", 0.4936, 0, 0.4896], ["Zr", "1a", 0.7492, 0, 0.2475], ["Zr", "1b", 0.1213, 0.5, 0.3671], ["Zr", "1b", 0.3699, 0.5, 0.1227], ["Zr", "1b", 0.6267, 0.5, 0.8768], ["Zr", "1b", 0.8688, 0.5, 0.6216], ["Pt", "1a", 0.244, 0, 0.9993], ["Pt", "1a", 0.497, 0, 0.7473], ["Pt", "1a", 0.741, 0, 0.4919], ["Pt", "1a", 0.9981, 0, 0.2439], ["Pt", "1b", 0.1202, 0.5, 0.627], ["Pt", "1b", 0.3697, 0.5, 0.3662], ["Pt", "1b", 0.627, 0.5, 0.1278], ["Pt", "1b", 0.8777, 0.5, 0.8773], ["Sn", "1a", 0.4976, 0, 0.9989], ["Sn", "1a", 0.747, 0, 0.7472], ["Sn", "1a", 0.9967, 0, 0.4972], ["Sn", "1b", 0.371, 0.5, 0.6219], ["Ge", "1a", 0.246, 0, 0.2456], ["Ge", "1b", 0.121, 0.5, 0.8736], ["Ge", "1b", 0.6211, 0.5, 0.3703], ["Ge", "1b", 0.8735, 0.5, 0.1226]], "relaxed_in": "r²SCAN", "starting_structure": "a calculated one from the Open Quantum Materials Database"}, "values": {"sites": {"Zr1": {"Vzz_1e21_V_per_m2": 0.46, "asymmetry": 0.96, "isotope": "91Zr", "quadrupole_coupling_size_MHz": 1.98, "highest_NQR_line_MHz": 0.527}, "Zr2": {"Vzz_1e21_V_per_m2": -0.78, "asymmetry": 0.53, "isotope": "91Zr", "quadrupole_coupling_size_MHz": 3.34, "highest_NQR_line_MHz": 0.954}, "Zr3": {"Vzz_1e21_V_per_m2": 0.93, "asymmetry": 0.14, "isotope": "91Zr", "quadrupole_coupling_size_MHz": 3.97, "highest_NQR_line_MHz": 1.19}, "Zr4": {"Vzz_1e21_V_per_m2": -1.13, "asymmetry": 0.13, "isotope": "91Zr", "quadrupole_coupling_size_MHz": 4.82, "highest_NQR_line_MHz": 1.44}, "Zr5": {"Vzz_1e21_V_per_m2": 1.27, "asymmetry": 0.06, "isotope": "91Zr", "quadrupole_coupling_size_MHz": 5.42, "highest_NQR_line_MHz": 1.62}, "Zr6": {"Vzz_1e21_V_per_m2": 0.73, "asymmetry": 0.33, "isotope": "91Zr", "quadrupole_coupling_size_MHz": 3.12, "highest_NQR_line_MHz": 0.917}, "Zr7": {"Vzz_1e21_V_per_m2": -0.76, "asymmetry": 0.41, "isotope": "91Zr", "quadrupole_coupling_size_MHz": 3.25, "highest_NQR_line_MHz": 0.944}, "Zr8": {"Vzz_1e21_V_per_m2": 1.09, "asymmetry": 0.05, "isotope": "91Zr", "quadrupole_coupling_size_MHz": 4.65, "highest_NQR_line_MHz": 1.39}, "Pt1": {"Vzz_1e21_V_per_m2": null}, "Pt2": {"Vzz_1e21_V_per_m2": null}, "Pt3": {"Vzz_1e21_V_per_m2": null}, "Pt4": {"Vzz_1e21_V_per_m2": null}, "Pt5": {"Vzz_1e21_V_per_m2": null}, "Pt6": {"Vzz_1e21_V_per_m2": null}, "Pt7": {"Vzz_1e21_V_per_m2": null}, "Pt8": {"Vzz_1e21_V_per_m2": null}, "Sn1": {"Vzz_1e21_V_per_m2": -0.37, "asymmetry": 0.15}, "Sn2": {"Vzz_1e21_V_per_m2": -1.88, "asymmetry": 0.91}, "Sn3": {"Vzz_1e21_V_per_m2": 1.63, "asymmetry": 0.05}, "Sn4": {"Vzz_1e21_V_per_m2": 1.71, "asymmetry": 0.81}, "Ge1": {"Vzz_1e21_V_per_m2": -0.73, "asymmetry": 0.7, "Vzz_axis": "at 31° to its shortest bond (to Pt)", "isotope": "73Ge", "quadrupole_coupling_size_MHz": 3.44, "highest_NQR_line_MHz": 0.55}, "Ge2": {"Vzz_1e21_V_per_m2": -1.4, "asymmetry": 0.1, "Vzz_axis": "at 16° to its shortest bond (to Pt)", "isotope": "73Ge", "quadrupole_coupling_size_MHz": 6.62, "highest_NQR_line_MHz": 1.1}, "Ge3": {"Vzz_1e21_V_per_m2": -1.08, "asymmetry": 0.95, "Vzz_axis": "towards a neighbouring Pt", "isotope": "73Ge", "quadrupole_coupling_size_MHz": 5.11, "highest_NQR_line_MHz": 0.785}, "Ge4": {"Vzz_1e21_V_per_m2": -0.85, "asymmetry": 0.46, "Vzz_axis": "at 41° to its shortest bond (to Pt)", "isotope": "73Ge", "quadrupole_coupling_size_MHz": 4.02, "highest_NQR_line_MHz": 0.658}}}, "ground_state": {"method": "r²SCAN", "program": "dft", "energy_above_hull_meV_per_atom": 14, "magnetic_order": "none"}, "notes_on_the_results": {"notes": ["In 10²¹ V/m², Vzz comes out as −1.45 (asymmetry 0.55) at Pt1, +2.15 (asymmetry 0.58) at Pt2, −0.16 (asymmetry 0.80) at Pt3, −0.61 (asymmetry 0.28) at Pt4, +1.92 (asymmetry 0.50) at Pt5, −1.52 (asymmetry 0.24) at Pt6, +2.64 (asymmetry 0.92) at Pt7 and −1.98 (asymmetry 0.02) at Pt8. That isn't given as a value, since it's what is left of large parts that cancel, on which our codes have disagreed.", "By Löwdin's projections, Ge2's p orbital along the axis of Vzz holds 1.08 electrons, and the two across it 1.06 each on average; Ge3's p orbital along the axis of Vzz holds 1.07 electrons, and the two across it 1.06 each on average; Ge4's p orbital along the axis of Vzz holds 1.07 electrons, and the two across it 1.06 each on average. These counts move charge from anions to cations, so they compare only between sites with like neighbours, and to about 0.03 electron. In our tests an imbalance of under 0.2 electron followed the gradient poorly.", "Where the asymmetry is near 1, Vzz's sign and axis say little.", "The remaining notes are on the crystal's structure and ground state.", "The ground state's band edges weren't searched for again with spin–orbit coupling, so its gap with that may be too wide."]}, "run_times": {"this_property": ["r²SCAN single point with electric field gradients (24 atoms, 84 k-points): 35 s on 16 vCPUs (AMD EPYC).", "r²SCAN single point (24 atoms, 84 k-points): 42 s on 16 vCPUs (AMD EPYC).", "Together these used 21 vCPU-minutes."]}}